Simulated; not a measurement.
{"formula": "CuSiAsS", "space_group": "R3m", "property": "surface energy and band edges", "of": {"face": "(1 1 -2 0)", "termination": "CuSiAsS, with CuSiAsS at 1.89 Å beneath it as cut"}, "method": {"name": "r²SCAN on a slab, with HSE06 for the band edges that are marked so", "program": "dft", "known_error": "In our tests on ten faces, ionisation energies were on average 0.4 eV off in HSE06 and 0.8 in r²SCAN, and up to 1.1 and 1.7 too low (MgO), and seven faces' affinities 0.3 and 0.4 eV off on average, and up to 0.9 and 1.2; the surface energy is untested."}, "notes": ["The band edges given are the crystal's own.", "Broken Si–As bonds may be left dangling, and a face that rebonds can have a far lower energy and other band edges.", "The surface stress is rough: in our test on one face of a metal, it went from 0.8 to 1.9 N/m with the mesh and the thickness.", "The cut breaks 5.0 Cu–S (2.27 Å) and 5.0 Si–As (2.41 Å) bonds per nm², for the two new faces together.", "The slab is bare and stoichiometric. A learned potential (PET-OMat) chose its cut and starting positions, from which r²SCAN relaxed it, with its middle held. A reconstruction may have been missed.", "The remaining notes are on the crystal's structure and ground state.", "r²SCAN puts Cu's and Ag's filled d levels too high, so such a compound's gap is typically 0.6 to 1.1 eV too narrow, and can close."], "caution": "Some of these results are doubtful; see the notes after them.", "structure": {"cell": {"a": 3.774, "c": 18.503}, "sites": [["Cu", "3a", 0, 0, 0], ["Si", "3a", 0, 0, 0.4824], ["As", "3a", 0, 0, 0.8708], ["S", "3a", 0, 0, 0.3686]], "relaxed_in": "r²SCAN", "starting_structure": "a guess, made by putting other elements into another crystal's structure, and relaxing or resizing it with learned potentials", "slab": {"atoms": 40, "thickness_A": 18.9, "surface_cell": {"a": 6.54, "b": 6.54, "gamma": 109.5}}}, "values": {"surface_energy_J_per_m2": 0.63, "ionisation_energy_eV": 4.7, "electron_affinity_eV": 4.31, "ionisation_energy_hse06_eV": 5.14, "electron_affinity_hse06_eV": 4.14, "work_function_eV": 4.82, "gap_at_face_eV": 0.0, "tensile_surface_stress_averaged_over_directions_N_per_m": 1.0, "outer_atoms_move_out_from_slab_middle_A": {"S": 0.34, "Si": -0.56, "Cu": -0.53, "As": 0.15}}, "ground_state": {"method": "r²SCAN", "program": "dft", "energy_above_hull_meV_per_atom": 0, "magnetic_order": "none"}, "notes_on_the_results": {"notes": ["The face has states of its own at the Fermi level. Moments or a larger reconstruction could open a gap and lower the energy.", "In the slab's middle the Fermi level lies 0.1 eV under the crystal's gap. In a thick crystal, charge would pass between the face and the inside and bend the bands, so the ionisation energy and the affinity may be too low by about as much.", "HSE06 was run on a mesh that is coarse for a slab with no gap, so its band edges are less sure."]}, "run_times": {"this_property": ["The learned potential PET-OMat, first guess at the structure, which DFT may not use (4 atoms): 16 s on 4 vCPUs (AMD EPYC).", "The learned potential PET-OMat, screening and relaxations of candidate slabs, 2 runs (at most 128 atoms): 41 s (1 face) and 2.8 min (12 faces) on 16 vCPUs (AMD EPYC).", "r²SCAN single point, 6 runs: from 13 s (4 atoms, 384 k-points) to 99 s (4 atoms, 2,835 k-points) on 4 vCPUs (AMD EPYC), summing to 4.3 min.", "r²SCAN single point, 3 runs (cell with vacuum): from 11 s (16 atoms, 225 k-points) to 2.2 min (40 atoms, 81 k-points) on 16 vCPUs (AMD EPYC), summing to 3.0 min.", "r²SCAN relaxation in a fixed cell, 3 runs (cell with vacuum): from 47 s (28 atoms, 16 k-points, 7 steps) to 55 s (40 atoms, 36 k-points, 2 steps) on 16 vCPUs (AMD EPYC), summing to 2.6 min.", "r²SCAN single point with band energies (40 atoms, 81 k-points, bands at 20 k-points, cell with vacuum): 2.9 min on 16 vCPUs (AMD EPYC).", "r²SCAN single point with band energies, 2 runs (4 atoms, bands at 1 k-point): 6 s (196 k-points) and 6 s (256 k-points) on 4 vCPUs (AMD EPYC).", "HSE06 single point with band energies (4 atoms, 196 k-points, bands at 1 k-point): 20 s on 16 vCPUs (AMD EPYC).", "HSE06 single point, 2 runs: 19 s (4 atoms, 196 k-points) and 16 min (28 atoms, 16 k-points, cell with vacuum) on 16 vCPUs (AMD EPYC).", "Together these used 7.9 vCPU-hours.", "These runs were for 2 cuts of its faces together."]}}